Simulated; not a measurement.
{"formula": "NaCeTi2O6", "space_group": "R32", "property": "magnetic ground state among collinear orders", "method": {"name": "r²SCAN+U (U = 1 eV on Ce and 1.4 eV on Ti)", "program": "dft", "known_error": "On oxides and halides of Ce and uranium we have tested it on only two measured magnets, which are too few to give its error."}, "notes": ["The moments are spins alone, and a site's is that within a sphere whose radius is about 0.4 of its atom's shortest bond.", "The electrons with a U may settle in several states, and this is the lowest that a search found in this cell. The moment on Ce is the spin alone, without the orbital moment, which opposes the spin and is usually larger.", "In our tests on UO₂, CeO₂ and CeF₃, the gap in r²SCAN+U was about 1 to 3 eV too narrow (against the measured gaps in Chen and Kaltsoyannis, J. Phys. Chem. C 126, 11426, 2022; Lukens et al., Chemical Science, 2023; and Itoh et al., Journal of Luminescence, 2009)."], "caution": "Some of these results are doubtful; see the notes after them.", "structure": {"cell": {"a": 5.456, "c": 13.289}, "sites": [["Na", "3a", 0, 0, 0], ["Ce", "3b", 0, 0, 0.5], ["Ti", "6c", 0, 0, 0.2509], ["O", "9d", 0.4403, 0, 0], ["O", "9e", 0.5635, 0, 0.5]], "relaxed_in": "r²SCAN+U (U = 1 eV on Ce and 1.4 eV on Ti)", "starting_structure": "a calculated one from the Alexandria database"}, "values": {"magnetic_order": "ferromagnetic", "kind_of_order_is_decided_in_this_method": false, "net_moment_μB_per_formula_unit": 1.0, "magnetisation_T": 0.1, "site_moments_μB": {"Ce": 0.9}, "list_of_orders": [{"order": "spins opposed in 1/3 of the Ce–Ce pairs at 5.44 Å and 2/3 at 5.46 Å", "energy_meV_per_magnetic_atom": -0.2}, {"order": "spins opposed in all of the Ce–Ce pairs at 5.44 Å and none at 5.46 Å", "energy_meV_per_magnetic_atom": -0.1}, {"order": "spins opposed in 2/3 of the Ce–Ce pairs at 5.44 Å and 2/3 at 5.46 Å", "energy_meV_per_magnetic_atom": -0.1}, {"order": "parallel spins", "energy_meV_per_magnetic_atom": 0}]}, "ground_state": {"method": "r²SCAN+U", "program": "dft", "energy_above_hull_meV_per_atom": 0}, "notes_on_the_results": {"notes": ["By their coarse meshes of k-points, the list's energies can be several meV off.", "The lowest orders that were compared lie within 1 meV per magnetic atom of each other, so in this method the crystal would order only below about 10 K, if at all, unless other pairs of spins couple more strongly.", "The magnetic order is undecided, since the lowest states are too close to rank with confidence. One of them has opposed spins and no net moment, and the values are for another. The pairs that O bridges at over 140° are Ce–O–Ce at 5.44 Å (166°) and 5.46 Å (180°).", "No state is clearly lower than this one, of those found from five collinear starts. The list's distances and energies, per Ce, are from rougher runs with fewer k-points, on the structure relaxed from parallel spins. With the full k-points, and relaxed only where that promised a gain, the best other state lies 0.2 meV per Ce lower. That is so slight that parallel spins are shown by convention. The gap depends on the order: in r²SCAN+U and on the same k-points, another state, with opposed spins and no net moment, has a gap that is 0.07 eV wider. The list leaves out the state without moments, which lies at +743."]}}